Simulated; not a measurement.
{"formula": "ZnSiAsP", "space_group": "I2_12_12_1", "property": "second-order optical susceptibility", "method": {"name": "r²SCAN perturbation theory to third order, for the electrons at low frequency with the ions held", "program": "The DFT code, with our own scripts for the figures over directions", "known_error": "In our tests on CdTe, ZnGeP₂, GaAs and ZnO, whose gaps in r²SCAN are under 1.5 eV, the largest entries were 1.2, 1.2, 1.35 and 3.2 times those measured with infrared light (ZnO's by Zu et al., arXiv:2304.14532), and a smaller entry was far rougher."}, "notes": ["The response has local fields but no excitons, and keeps r²SCAN's own gap, which is about 1.5 eV on its k-mesh, though a mesh can miss the band edges.", "d is half of χ⁽²⁾, in Voigt's notation with x, y and z along a, b and c. Symmetry, and Kleinman's at low frequency, gives the entries that aren't listed, and all change sign in the inverted crystal.", "A powder's d is Kurtz and Perry's root mean square over orientations, which ignores phase matching. The largest d is a size, without its sign.", "A direction in square brackets is a lattice vector's.", "The remaining notes are on the crystal's structure and ground state.", "The gap in r²SCAN is typically 20 to 30% too narrow, by our tests."], "structure": {"cell": {"a": 5.471, "b": 5.509, "c": 10.694}, "sites": [["Zn", "4c", 0, 0.25, 0.1175], ["Si", "4c", 0, 0.25, 0.6213], ["As", "4a", 0.26, 0, 0.25], ["P", "4b", 0.25, 0.5197, 0]], "relaxed_in": "r²SCAN", "starting_structure": "a calculated one from the Materials Project"}, "values": {"powder_d_pm_per_V": 57.1, "largest_d_with_pump_and_harmonic_polarised_alike_pm_per_V": 78.0, "light_polarised_for_that_d": "along [221]", "d_pm_per_V": {"d14": -67.5}, "refractive_indices_for_light_polarised": {"along a": 3.182, "along b": 3.18, "along c": 3.209}, "miller_ratio_pm_per_V": 0.074}, "ground_state": {"method": "r²SCAN", "program": "dft", "energy_above_hull_meV_per_atom": 8, "magnetic_order": "none"}, "notes_on_the_results": {"notes": ["Miller's ratio is the powder's d over the cube of the mean linear susceptibility. The run bounds its own numerical error at 0.03 pm/V in an entry of d."]}, "run_times": {"this_property": ["r²SCAN DFPT Raman tensors and χ⁽²⁾ with their ground state (8 atoms, 5×5×5 k-mesh, 9×9×9 k-mesh for the density and further k-points of its own for the field's response): 5.1 min on 16 vCPUs (AMD EPYC)."]}}